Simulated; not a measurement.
{"formula": "K2Mg(SeO4)2·6H2O", "space_group": "P2_1/c", "property": "Bader charges", "method": {"name": "r²SCAN, with Bader's analysis of the density", "program": "our DFT code", "known_error": "In our tests on over 100 crystals, our DFT code's and VASP's mean charges of an element differed by 0.01 e in the median, and by about 0.3 e at most, in perchlorates, where our DFT code's match a calculation with all the electrons."}, "notes": ["Sites are numbered by element in the order of the structure's list, and are given only where an element's atoms differ by 0.05 e or more.", "A Bader charge is not an oxidation state: in a salt it's usually smaller, and in an alloy it also counts how the atoms share the space.", "Our own script averages the atoms' charges, and gives any maximum of the density on a bond between two like atoms of a non-metal or metalloid to those atoms.", "The remaining notes are on the crystal's structure and ground state.", "The gap in r²SCAN is typically 20 to 30% too narrow, by our tests."], "structure": {"cell": {"a": 6.249, "b": 12.328, "c": 9.193, "beta": 103.82}, "sites": [["K", "4e", 0.3368, 0.1624, 0.6365], ["Mg", "2a", 0, 0, 0], ["H", "4e", 0.0028, 0.1883, 0.8597], ["H", "4e", 0.0739, 0.5991, 0.7629], ["H", "4e", 0.097, 0.1225, 0.2488], ["H", "4e", 0.3185, 0.0821, 0.2144], ["H", "4e", 0.3381, 0.5576, 0.3962], ["H", "4e", 0.3399, 0.6401, 0.5269], ["Se", "4e", 0.2788, 0.6339, 0.087], ["O", "4e", 0.035, 0.6747, 0.107], ["O", "4e", 0.0305, 0.1129, 0.8344], ["O", "4e", 0.1683, 0.1065, 0.1673], ["O", "4e", 0.254, 0.5712, 0.9265], ["O", "4e", 0.2899, 0.5675, 0.4894], ["O", "4e", 0.3927, 0.55, 0.2234], ["O", "4e", 0.4457, 0.7387, 0.0951]], "relaxed_in": "r²SCAN", "starting_structure": "a calculated one from the Materials Project"}, "values": {"mean_charges_e": {"K": 0.9, "Mg": 1.78, "H": 0.64, "Se": 2.95, "O": -1.22}, "charges_of_unlike_sites_e": {"O1": -1.16, "O2": -1.32, "O3": -1.3, "O4": -1.14, "O5": -1.33, "O6": -1.15, "O7": -1.16}, "mean_basin_volumes_Å3": {"K": 21.2, "Mg": 4.6, "H": 1.7, "Se": 8.7, "O": 18.2}}, "ground_state": {"method": "r²SCAN", "program": "our DFT code", "energy_above_hull_meV_per_atom": 0, "magnetic_order": "none"}, "run_times": {"this_property": ["Our DFT code, r²SCAN single point with Bader charges (62 atoms, 63 k-points): 31 s on 16 vCPUs (Intel Xeon)."]}}